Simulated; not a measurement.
{"formula": "La6NiBi2", "space_group": "P-62m", "property": "electric field gradients and quadrupole couplings", "method": {"name": "r²SCAN+rVV10", "program": "our DFT code", "known_error": "In our tests on 74 crystals, none a known magnet or with a U, 83 quadrupole couplings lay typically 10% from the measured ones, but small ones can be far off, and in four salts with nearly degenerate d orbitals Fe's Mössbauer splittings were mostly 1.6 to 3 times too large."}, "notes": ["The gradients are for atoms at rest. Vzz is the tensor's principal value of largest size. A coupling is the size of eQVzz/h, for the isotope's tabulated quadrupole moment Q (Stone, IAEA, INDC(NDS)-0833, 2021, and for Bi arXiv:2503.19488). A site's number counts its element's sites in the structure's order. The gradients are calculated with harder PAW data than usual, which can change the gradients at elements other than Bi by about a tenth.", "Spin–orbit coupling is left out, which can move the gradients at and beside Bi. In our tests it moved some heavy elements' by next to nothing, and Bi's in Bi₂Se₃ by over half.", "The gradient at Ni is less sure than the known error says. In our repeats of gradients over 0.3 × 10²¹ V/m² that passed our other checks, our DFT code's and VASP's sizes differed by over a quarter at 17 of 48 sites of Ni and 12 of 44 of Ir, against 4% of all others.", "The remaining notes are on the crystal's structure and ground state.", "r²SCAN+rVV10 can give a metal moments that are too large, or that the real one lacks, and can choose the wrong order."], "caution": "Some of these results are doubtful; see the notes after them.", "values": {"sites": {"La1": {"Vzz_1e21_V_per_m2": 10.5, "asymmetry": 0.07, "isotope": "139La", "quadrupole_coupling_size_MHz": 52.2, "highest_NQR_line_MHz": 11.2}, "La2": {"Vzz_1e21_V_per_m2": 4.03, "asymmetry": 0.25, "isotope": "139La", "quadrupole_coupling_size_MHz": 20.1, "highest_NQR_line_MHz": 4.28}, "Ni": {"Vzz_1e21_V_per_m2": 6.43, "asymmetry": 0.16, "isotope": "61Ni", "quadrupole_coupling_size_MHz": 25.2, "highest_NQR_line_MHz": 12.7}, "Bi": {"Vzz_1e21_V_per_m2": -4.43, "asymmetry": 0.8, "Vzz_axis": "along c", "isotope": "209Bi", "quadrupole_coupling_size_MHz": 45.2, "highest_NQR_line_MHz": 7.13}}}, "structure": {"cell": {"a": 8.818, "c": 4.243}, "sites": [["La", "3f", 0.4129, 0, 0], ["La", "3g", 0.7688, 0, 0.5], ["Ni", "1a", 0, 0, 0], ["Bi", "2d", "1/3", "2/3", 0.5]], "relaxed_in": "r²SCAN+rVV10", "starting_structure": "a calculated one from the Alexandria database"}, "ground_state": {"method": "r²SCAN+rVV10", "program": "our DFT code", "energy_above_hull_meV_per_atom": 40, "magnetic_order": "ferrimagnetic", "kind_of_order_is_decided_in_this_method": false}, "notes_on_the_results": {"notes": ["By Löwdin's projections, Bi's p orbital along the axis of Vzz holds 1.25 electrons, and the two across it 1.23 each on average. These counts move charge from anions to cations, so they compare only between sites with like neighbours, and to about 0.03 electron. In our tests an imbalance of under 0.2 electron followed the gradient poorly.", "At La1, La2 and Ni, a coarser mesh of k-points may change the gradient by up to a quarter, or by 0.04 × 10²¹ V/m² where it is small.", "The gradients are those of the magnetic state, whose order, uneven filling of the orbitals or slight distortion can give a site a gradient or an asymmetry that the structure's symmetry forbids. Where it makes a site's atoms differ, the largest is given. Vzz runs from +9.7 to +10.5 at La1 and from +1.57 to +4.03 at La2. An NQR line leaves out the hyperfine field of that order, which would split it.", "Where the asymmetry is near 1, Vzz's sign and axis say little.", "The remaining notes are on the crystal's structure and ground state.", "The magnetic order is undecided, since the lowest states are too close to rank with confidence.", "In its magnetic order, a distortion strains the crystal by up to 0.4% and shifts atoms by up to 0.04 Å, which is averaged out in the structure that is given."]}, "run_times": {"this_property": ["Our DFT code, r²SCAN+rVV10 single point with electric field gradients, 2 runs (9 atoms, spin-polarised, 800 eV cutoff): 7.1 min (660 k-points) and 13 min (1,440 k-points) on 16 vCPUs (AMD EPYC).", "Our DFT code, r²SCAN+rVV10 single point (9 atoms, 360 k-points, spin-polarised): 2.6 min on 16 vCPUs (AMD EPYC).", "Together these used 6.1 vCPU-hours."]}}